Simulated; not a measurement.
{"formula": "Hf4CuGe4", "space_group": "C2/m", "property": "optical response and colour of a metal", "method": {"name": "r²SCAN", "program": "dft", "known_error": "In our tests on 21 metals, its reflectance near 633 nm missed the measured one by 4 percentage points in the median, but by 19 to 28 in copper, TiN and AuAl₂, and in an earlier test by 38 in VN."}, "notes": ["The spectrum is that of independent particles, without local fields or spin–orbit coupling. The free electrons' damping isn't calculated, but taken as 0.1 eV. The transitions between bands are smeared by 0.1 eV, and their lifetimes, which would smooth peaks and dips, are left out.", "A reflectance is a flat surface's at normal incidence, and the colour is that of its mirror reflection in daylight. They and ε are means over polarisations. The film is free-standing and has that mean ε, and the sunlight is AM1.5G. The sphere is far smaller than the wavelength, and a value for a range is a mean over photon energy.", "The lowest plasmon is taken as the first energy at which ε₁ rises through zero with an ε₂ under 2, or under 5 if that zero is sharp. The strongest peak of energy loss can lie far higher. Over 8 eV ε₁ often grazes zero, so the plasmon can be many eV wide, and another zero could have counted. Its energy hasn't been tested against measurement."], "values": {"unscreened_plasma_energy_of_free_electrons_eV": 3.25, "least_unscreened_plasma_energy_over_polarisations_eV": 2.9, "polarisation_of_plasmon_and_onset": "in the direction in which the crystal conducts best", "lowest_plasmon_eV": 18.45, "interband_onset_eV": null, "reflectance_percent": {"450 nm": 47, "550 nm": 48, "633 nm": 49, "650 nm": 50}, "permittivity_at_633_nm": {"ε1": 5.1, "ε2": 19}, "interband_ε2": {"0.5 eV": 22, "0.75 eV": 29, "1 eV": 33, "1.25 eV": 28, "1.5 eV": 25, "2 eV": 18, "3 eV": 14, "5 eV": 13}, "colour_CIELAB": {"L*": 75, "a*": -1, "b*": 2, "C*": 2}, "sunlight_absorbed_by_an_opaque_piece_percent": 48, "daylight_through_a_10_nm_film_percent": 24, "width_of_hyperbolic_range_eV": 0.0, "absorption_of_a_small_sphere_in_water_um2_per_um3": {"400 to 700 nm": 13, "700 to 1350 nm": 4.7}, "mean_interband_ε2_from_800_to_2500_nm": 28}, "structure": {"cell": {"a": 9.851, "b": 3.803, "c": 8.926, "beta": 110.64}, "sites": [["Hf", "4i", 0.1023, 0, 0.3797], ["Hf", "4i", 0.2477, 0, 0.8455], ["Cu", "2a", 0, 0, 0], ["Ge", "4i", 0.3738, 0, 0.388], ["Ge", "4i", 0.4625, 0, 0.1498]], "relaxed_in": "r²SCAN", "starting_structure": "a calculated one, made by putting other elements into a structure from the Materials Project or the Crystallography Open Database and relaxing it with the learned potential PET-OMat"}, "ground_state": {"method": "r²SCAN", "program": "dft", "energy_above_hull_meV_per_atom": 19, "magnetic_order": "none"}, "notes_on_the_results": {"notes": ["The free electrons' plasma energy is 3.25 eV (3.5 nearly perpendicular to the bc plane, 3.3 at 6° from c and 2.9 along b). The plasmon is given for light polarised in the direction in which the crystal conducts best. That polarisation's ε₁ first rises through zero at 0.52 eV, but with an ε₂ of 27 that is too damped to count as a plasmon. The lowest zero that is sharp, or has little loss, is the plasmon at 18.45 eV.", "Up to 8 eV, the mean ε₂ of the transitions between bands has a local peak of 34 at 0.9 eV. For light polarised in the direction in which the crystal conducts best, the ε₂ of the transitions between bands is already over 1 at 0.3 eV, the lowest energy that is looked at, so no onset is given. A clear window, in which it stays under 1 just above the plasmon, is looked for only where the plasmon lies under 5 eV.", "At 633 nm, depending on the polarisation, the reflectance runs from 47 to 52%, a contrast of 5 points.", "The absorption of a small sphere of it in water has no strong, clear peak between 0.5 and 5 eV, but rises to 36 μm² per μm³ by 5 eV. The sphere's plasmon needs ε₁ near −3.5 and a small ε₂.", "From 4.79 eV to 5.65 eV, ε₁ is negative for one polarisation and positive for another, and that is the widest of several such stretches. But to count as hyperbolic it has to be larger in size than ε₂ in both, and no such range is 0.05 eV wide. Within that stretch it comes nearest at 5.21 eV, where ε is −1.5 + 13i at 8° from c and 1.5 + 13i along b."]}, "run_times": {"this_property": ["r²SCAN single point with independent-particle optics (9 atoms, 400 k-points, 100-point k-mesh for the optics, 157 bands, k·p interpolation between the k-points): 3.4 min on 4 vCPUs (Intel Xeon)."]}}